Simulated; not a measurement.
{"formula": "MgZnS2", "space_group": "P-4m2", "property": "point defect", "of": {"defect": "N on S's site"}, "method": {"name": "r²SCAN supercell at one k-point, searched from several starting structures in PBEsol, corrected for its size, and set against HSE06's band edges", "program": "VASP 6.6.1, with our DFT code for the band edges and the permittivity, and pydefect 0.10.1 for the correction", "known_error": "Twenty-four acceptors' levels were 0.26 eV from measured ones on average, and mostly too deep; formation energies were 0.5 eV off for Schottky and Frenkel pairs, nearly all in halides, and a like calculation of neutral oxygen vacancies was 0.8 eV off."}, "notes": ["Charges from +3 to −1 were calculated, in a supercell of 48 atoms whose images lie 10.3 Å apart. There, at one mean-value k-point, away from Γ, VASP relaxed 18 defect structures with PBEsol, and then, with r²SCAN, the best at each charge that the defect held. A relaxation stops, often at its first step in the second functional, once it is predicted to gain under 4 meV more in the first or 8 meV in the second, and that gain is counted. One that runs out of steps may have up to 50 meV left. The size correction (after Kumagai and Oba) uses a static permittivity of 7.2 to 7.5 by axis.", "The remaining notes are on the crystal's structure and ground state.", "The gap in r²SCAN is typically 20 to 30% too narrow, by our tests."], "caution": "Some of these results are doubtful; see the notes after them.", "values": {"host_band_gap_eV": 3.81, "stable_charges": null, "transition_levels": [{"charges": "+3/+1", "above_valence_band_eV": null, "below_conduction_band_eV": null}, {"charges": "+1/0", "above_valence_band_eV": null, "below_conduction_band_eV": null}, {"charges": "0/-1", "above_valence_band_eV": 0.94, "below_conduction_band_eV": 2.87}], "formation_energy_with_fermi_level_at_valence_band_top_eV": {"+3": null, "+2": null, "+1": null, "0": 2.78, "-1": 3.71}, "formation_energy_with_fermi_level_in_mid_gap_eV": 1.81, "growth_for_these_energies": {"favours_the_defect": "most", "chemical_potentials_from_elements_at_0_K_eV": {"N": -1.03, "S": -1.96}, "in_equilibrium_with": ["the phases into which the crystal would decompose, in its place", "N₂ gas at 1000 K and 1 bar", "elemental Zn", "solid ZnS from the Materials Project"]}, "unpaired_electrons": {"+3": null, "+1": 0, "0": 1, "-1": 0}, "capture_of_a_carrier": {"charge_before": 0, "captures": "electron", "zero_phonon_line_eV": 2.87, "relaxation_energy_eV": null, "mean_phonon_energy_meV": null, "huang_rhys_factor": null, "classical_barrier_to_nonradiative_capture_eV": null, "emission_peak_if_radiative_eV": null, "emission_width_at_300_K_eV": null}}, "structure": {"cell": {"a": 3.901, "c": 5.545}, "sites": [["Mg", "1a", 0, 0, 0], ["Zn", "1c", 0.5, 0.5, 0.5], ["S", "2g", 0, 0.5, 0.2626]], "relaxed_in": "r²SCAN", "starting_structure": "a calculated one from the Materials Project"}, "ground_state": {"method": "r²SCAN", "program": "our DFT code", "energy_above_hull_meV_per_atom": 31, "magnetic_order": "none"}, "notes_on_the_results": {"notes": ["Aligned by the mean electrostatic potential, HSE06's valence-band top lies 0.46 eV below r²SCAN's, and its conduction-band bottom 0.12 eV above r²SCAN's, whose gap is 3.23 eV with the supercell's settings. Unless it is said below, a deep level stays put while those edges move, so its depth changes by that edge's shift.", "At a charge of −1, it has 2 Zn at 1.96 Å and 2 Mg at 2.03 Å, where S had 2 Zn at 2.35 Å and 2 Mg at 2.43 Å. At a charge of 0, with one unpaired electron and 61% of the atoms' spin on one N, it has 2 Zn at 1.99 Å and 2 Mg at 2.13 Å, where S had 2 Zn at 2.35 Å and 2 Mg at 2.43 Å. At a charge of +3, with two unpaired electrons and 84% of the atoms' spin on one N and one S, it has 1 S at 1.58 Å and 2 Mg at 2.11 Å, where S had 2 Zn at 2.35 Å and 2 Mg at 2.43 Å (of which 2 Zn are now 3.21 to 3.42 Å away), and lies 0.7 Å off the site, and one S atom has moved 3.0 Å towards the defect's site.", "At a charge of +1 it or the atoms near it can rearrange, but the best such structure that was found misses being stable by 0.53 eV where it comes nearest: it has 1 S at 1.83 Å, 2 Zn at 2.01 to 2.06 Å and 1 Mg at 2.11 Å, where S had 2 Zn at 2.35 Å and 2 Mg at 2.43 Å (of which 1 Mg is now 4.03 Å away), and lies 1.1 Å off the site, and one S atom has moved 1.0 Å towards the defect's site.", "These energies put the crystal 31 meV per atom above its competing phases of other formulas, so it is taken as level with them, which narrows the chemical potentials' range or fixes them.", "At a charge of 0 the defect can capture an electron from the conduction-band bottom, which frees 2.87 eV. The energy that the atoms then give to phonons is too sensitive to the small forces that were left on the initial structure, so it isn't given, and nor is what follows from it. Any error in HSE06's gap passes into these energies.", "Where this defect's charge is +3, +2 or +1, an atom has left its site, or a carrier lies some way off, so the defect has no clear centre. The size correction's point charge is then put at whichever of several places, among the defect's parts, makes the correction largest. One point charge describes so extended a defect only roughly, so those energies and their levels are less sure.", "The closed shell at a charge of +1 came out unstable beside a stable open one, from whose structure it wasn't started. So a lower form or spin of it may have been missed, and its energy and levels aren't settled.", "These numbers aren't settled, and are only for information. With the Fermi level at the valence-band top, the formation energy came out at 3.03 eV at a charge of +1.", "N₂ is taken as no richer than at 1000 K and 1 bar, and all else is at 0 K. With the Fermi level less than 0.09 eV below the conduction-band bottom its energy is below zero, so it would form until it had pushed the Fermi level back.", "The size correction reaches 1.8 eV, so the energy at a charge of +3 is less sure. Each charge's spin was chosen at a k-point that splits degenerate levels, and in PBEsol unless another came close there, so a higher one may be the true one. Only the nearest neighbours are listed, so longer bonds may be left out. HSE06 often makes so wide a gap too narrow, by a few tenths of an eV or, in the widest, by over 2 eV, so levels may lie further from one edge or both than is given, and one just inside the true gap may be missed. The edges' error also passes into the formation energies of charged states, and of those with a shallow or localised carrier.", "With two or more holes, this defect may have a lower structure than the search found, since the atoms around it can then bond or move in more ways than were tried. So the values that this is likeliest to change aren't given, and the others are for the structures that were found."]}, "run_times": {"this_property": ["Our DFT code, r²SCAN single point (4 atoms, 96 k-points): 4 s on 4 vCPUs (AMD EPYC).", "Our DFT code, HSE06 single point (4 atoms, 64 k-points): 4 s on 16 vCPUs (AMD EPYC).", "Our DFT code, r²SCAN single point with band energies (4 atoms, 216 k-points, bands at 4 k-points): 5 s on 4 vCPUs (Intel Xeon 6975P-C).", "Our DFT code, r²SCAN DFPT Γ-point phonons, permittivity and Born charges with their ground state (4 atoms, 96 k-points, further k-points of its own for the field's response): 24 s on 4 vCPUs (Intel Xeon 6975P-C).", "pydefect, finite-size charge corrections, 21 runs: 2 to 3 s each on 4 vCPUs, summing to 44 s.", "Its runs, timed or not, include those on the perfect crystal, and any on an element, but not those behind its hull of competing phases."]}}